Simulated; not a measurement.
{"formula": "TbB2C2", "space_group": "P4/mbm", "property": "electric field gradients and quadrupole couplings", "method": {"name": "r²SCAN", "program": "our DFT code", "known_error": "In our tests on 74 crystals, 83 quadrupole couplings of various elements lay typically 10% from the measured ones, and within 25% four times in five, though small ones can be far off."}, "notes": ["The gradients are for atoms at rest. Vzz is the tensor's principal value of largest size. A coupling is the size of eQVzz/h, for the isotope's tabulated quadrupole moment Q (Stone, IAEA, INDC(NDS)-0833, 2021).", "In our tests on five metals of lanthanides with 4f in the core, each relaxed in both codes, our DFT code's and VASP's gradients at atoms other than the lanthanide and Pt differed by up to a quarter, and small ones and their asymmetries by more.", "Any hyperfine field from the 4f moments of Tb is left out.", "The remaining notes are on the crystal's structure and ground state.", "Tb is calculated as trivalent, with its 4f electrons held in the core, so their moment and levels are left out. Its PAW file is pslibrary's, regenerated with an added f projector that was set by agreement with VASP."], "caution": "Some of these results are doubtful; see the notes after them.", "structure": {"cell": {"a": 5.339, "c": 3.598}, "sites": [["Tb", "2a", 0, 0, 0], ["B", "4h", 0.1366, 0.6366, 0.5], ["C", "4h", 0.3381, 0.8381, 0.5]], "relaxed_in": "r²SCAN", "starting_structure": "a measured one from the Crystallography Open Database"}, "values": {"sites": {"Tb": {"Vzz_1e21_V_per_m2": null}, "B": {"Vzz_1e21_V_per_m2": 1.48, "asymmetry": 0.24, "Vzz_axis": "along c", "isotope": "11B", "quadrupole_coupling_size_MHz": 1.45, "highest_NQR_line_MHz": 0.733}, "C": {"Vzz_1e21_V_per_m2": 1.89, "asymmetry": 0.18}}}, "ground_state": {"method": "r²SCAN", "program": "our DFT code", "energy_above_hull_meV_per_atom": 0, "magnetic_order_without_4f_moments": "none"}, "notes_on_the_results": {"notes": ["In 10²¹ V/m², Vzz comes out as +1.65 (asymmetry 0.00) at Tb. That isn't given as a value, since the 4f electrons are frozen as a round shell, which leaves out their own gradient.", "By Löwdin's projections, B's p orbital along the axis of Vzz holds 0.76 electrons, and the two across it 0.80 each on average. These counts move charge from anions to cations, so they compare only between sites with like neighbours, and to about 0.03 electron. In our tests an imbalance of under 0.2 electron followed the gradient poorly.", "At C, a coarser mesh of k-points may change the gradient by up to a quarter, or by 0.04 × 10²¹ V/m² where it is small."]}, "run_times": {"this_property": ["Our DFT code, r²SCAN single point with electric field gradients (10 atoms, 3,872 k-points): 8 s on 16 vCPUs (AMD EPYC).", "Our DFT code, r²SCAN single point with electric field gradients (10 atoms, 1,782 k-points): 12 s on 4 vCPUs (AMD EPYC).", "Our DFT code, r²SCAN single point (10 atoms, 882 k-points): 12 s on 4 vCPUs (AMD EPYC).", "Together these used 3.7 vCPU-minutes."]}}